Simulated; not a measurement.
{"formula": "V6O11F", "space_group": "P1", "property": "altermagnetism and spin splitting", "method": {"name": "r²SCAN+U (U = 1 eV on V)", "program": "dft", "known_error": "Its classing of a given order agreed with a second analysis for all 137 antiferromagnets in our tests, so it is as sure as the calculated order and structure."}, "notes": ["These values belong to the calculated collinear order, which may well not be the real one, and another order would have others.", "In the calculated order, spins are opposed in all of the V4–V6 pairs at 2.73 Å and in none of the V2–V3 pairs at 2.99 Å. An element's sites are numbered as they come in the structure. The real crystal's pattern can be another.", "The remaining notes are on the crystal's structure and ground state.", "In our tests on oxides, the gap in r²SCAN with a U missed measured ones by 0.5 eV on average, and was about as often too wide as too narrow.", "r²SCAN+U can choose the wrong magnetic order, or give one to a crystal that really has none."], "values": {"is_altermagnet": false, "largest_spin_moment_within_a_sphere_μB": 1.4}, "structure": {"cell": {"a": 4.498, "b": 5.392, "c": 7.488, "alpha": 86.65, "beta": 88.87, "gamma": 88.62}, "sites": [["V", "1a", 0, 0, 0], ["V", "1a", 0.0399, 0.6942, 0.3515], ["V", "1a", 0.0587, 0.3705, 0.6888], ["V", "1a", 0.5145, 0.191, 0.3235], ["V", "1a", 0.5199, 0.8444, 0.6759], ["V", "1a", 0.5252, 0.5064, 0.025], ["O", "1a", 0.2267, 0.7171, 0.1027], ["O", "1a", 0.2293, 0.3707, 0.448], ["O", "1a", 0.2124, 0.0518, 0.7769], ["O", "1a", 0.317, 0.2164, 0.1085], ["O", "1a", 0.3196, 0.8753, 0.4381], ["O", "1a", 0.3254, 0.5494, 0.7788], ["O", "1a", 0.7247, 0.8179, 0.9143], ["O", "1a", 0.7273, 0.4779, 0.2417], ["O", "1a", 0.8167, 0.9783, 0.2506], ["O", "1a", 0.8283, 0.6403, 0.5734], ["O", "1a", 0.8161, 0.3203, 0.9043], ["F", "1a", 0.7237, 0.1499, 0.5741]], "relaxed_in": "r²SCAN+U (U = 1 eV on V)", "starting_structure": "a calculated one from the Alexandria database"}, "ground_state": {"method": "r²SCAN+U", "program": "dft", "energy_above_hull_meV_per_atom": 7, "magnetic_order": "antiferromagnetic", "kind_of_order_is_decided_in_this_method": false}, "notes_on_the_results": {"notes": ["It isn't an altermagnet, since a translation takes one spin's atoms to the other's, which makes the two spins' bands the same at every k-point. None of the orders that were searched is one."]}}